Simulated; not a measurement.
{"formula": "SrFeCr2O8", "space_group": "C2/m", "property": "effective masses", "method": {"name": "r²SCAN+U without spin–orbit coupling or phonons, as the bare bands' conductivity masses, averaged over each edge's carriers at 300 K", "program": "The DFT code and BoltzTraP2 26.3.1"}, "notes": ["A carrier's mass is the harmonic mean over directions.", "The distance to the next band is the least at one k-point, among the states within 0.1 eV of the edge.", "A density-of-states mass is that of one band with both spins which would hold as many carriers.", "The moments are held in their order, which a real crystal may have lost at 300 K. Another order, even of nearly the same energy, can halve or double a heavy mass.", "Values are capped at 50 mₑ. A heavier mass is only rough, and the interpolation's noise can make it far too light.", "These masses can depend strongly on the U, and with the same U two codes differed by a quarter in one of our tests. Real carriers in such a crystal may hop as small polarons, which are left out.", "Coordinates of k are in the reciprocal axes of the conventional cell.", "The remaining notes are on the crystal's structure and ground state.", "In our tests on oxides, the gap in r²SCAN with a U missed measured ones by 0.5 eV on average, and was about as often too wide as too narrow.", "r²SCAN+U can choose the wrong magnetic order, or give one to a crystal that really has none.", "With a U, an order of the d orbitals can distort a crystal far more than it really does."], "caution": "Some of these results are doubtful; see the notes after them.", "structure": {"cell": {"a": 9.466, "b": 5.416, "c": 6.837, "beta": 91.35}, "sites": [["Sr", "2a", 0, 0, 0], ["Fe", "2c", 0, 0, 0.5], ["Cr", "4i", 0.3305, 0, 0.7696], ["O", "4i", 0.1614, 0, 0.699], ["O", "4i", 0.3387, 0, 0.0063], ["O", "8j", 0.0891, 0.2508, 0.3081]], "relaxed_in": "r²SCAN+U (U = 2.5 eV on Fe and 1 eV on Cr)", "starting_structure": "a calculated one from the Alexandria database"}, "values": {"electron_mass_mₑ": 4.1, "electron_masses_by_direction_mₑ": {"at 5° from the normal to the bc plane": 2.2, "along b": 5.0, "at 5° from c": 13}, "electron_density_of_states_mass_mₑ": 4.1, "effective_density_of_conduction_states_at_300_K_per_cm3": 2.1e+20, "conduction_bottom_at": "Γ", "distance_to_the_next_conduction_band_of_its_spin_eV": 0.13, "distance_to_the_conduction_bottom_of_the_other_spin_eV": 0.12, "hole_mass_mₑ": 6.8, "hole_masses_by_direction_mₑ": {"along b": 2.4, "at 9° from a": 43, "at 9° from the normal to the ab plane": "over 50"}, "hole_density_of_states_mass_mₑ": 9.2, "effective_density_of_valence_states_at_300_K_per_cm3": 7e+20, "valence_top_at": "near k = (0.03, 0.43, −0.45)", "distance_to_the_next_valence_band_of_its_spin_eV": 1.95, "distance_to_the_valence_top_of_the_other_spin_eV": 1.51}, "ground_state": {"method": "r²SCAN+U", "program": "dft", "energy_above_hull_meV_per_atom": 74, "magnetic_order": "ferromagnetic", "kind_of_order_is_decided_in_this_method": false}, "notes_on_the_results": {"notes": ["Holes, whose edge lies at a point near k = (0.03, 0.43, −0.45): 2.41 mₑ along b, 43.3 at 9° from a and 260 at 9° from the normal to the ab plane, with a harmonic mean of 6.78. Their density-of-states mass, that of one band with both spins which would hold as many carriers as all their valleys do, is 9.18 mₑ. At the edge's own wavevector, the next band of its spin lies 2.30 eV lower. Among the states within 0.1 eV of the edge, that vertical distance falls to about 1.95 eV. The other spin's edge lies about 1.51 eV lower.", "The remaining notes are on the crystal's structure and ground state.", "The crystal's relaxation began in space group P-3m1 with 12 atoms in the primitive cell, and didn't keep that symmetry.", "The magnetic order is undecided, since an order that lay near or below parallel spins in rougher runs has no final run on this structure."], "on_the_method": {"known_error": "We have no test on magnets or on bands as narrow as its electrons' and holes', whose masses depend strongly on the functional and the U, and whose real carriers often hop as small polarons."}}, "run_times": {"this_property": ["r²SCAN+U single point with band energies, 6 runs (12 atoms, 245 k-points, spin-polarised): from 26 s (bands at 1 k-point) to 62 s (bands at 293 k-points) on 16 vCPUs (AMD EPYC), summing to 3.9 min.", "BoltzTraP2, band interpolation and Boltzmann transport (12 atoms, 9 bands, 502 irreducible k-points): 13 s on 4 vCPUs (Intel Xeon).", "Together these used 64 vCPU-minutes."]}}